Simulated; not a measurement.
{"material": "amorphous Al₅₈Zr₄₂ oxide", "family": "optical oxide films and glasses", "design": {"base": "Zr", "second": "Al", "second_percent": 58, "third": null, "third_percent": 0, "fourth": null, "fourth_percent": 0}, "nominal_atomic_percent": {"Al": 21.4, "O": 63.1, "Zr": 15.5}, "method": "One cell of this glass, which learned potentials quenched from the melt and DFT then relaxed. One cell's values scatter about the glass's. Springs kept the hot anions from pairing. So fast a quench leaves more disorder than a real glass has, and the composition may really crystallise or unmix. VASP then calculated the cells in r²SCAN+rVV10 at one k-point, without spin. A cell counts as relaxed if no force is over 0.15 eV/Å. A learned potential proposes how the ions follow a strain or a field, and directions in which it slides are pinned. That can leave one cell's modulus a fifth too high. The moduli are Voigt's averages, an upper bound. Neighbours are counted within 1.32 times the cation's usual distance to its three nearest anions, and their means are over the cations. The mean bond length averages each kind of bond's median. The formation energy is from the elements' crystals and molecules, whose runs had their own cutoff and k-meshes, with no correction. The electrons' responses are plain r²SCAN's. The spectrum is of independent electrons on a finer mesh, with the empty bands raised by HSE06's shift. Tauc's line is fitted where α is 30,000 to 200,000 per cm, and no gap is given where it ends well below the cells' lowest transitions. The index is at 633 nm, from ε∞ in a finite field, with that spectrum's dispersion.", "check_against_measurements": {"summary": "Against measurements on dense films and bulk glasses of oxides and oxynitrides, this method's mean error, and its root-mean-square error in a change, were: density 1% low and 5% (45 cases); Young's modulus 18% low and 21% (29 cases); index 1% high and 3% (34 cases); dielectric constant κ 3% low and 37% (76 cases); Tauc gap 13% low and 23% (31 cases, and 1 with no value). Over amorphous materials of all sorts, they were 1% high and 2% for 50 bond lengths, and 1% high and 13% for 53 coordination numbers. No formation energy or thermal conductivity was compared.", "properties": {"density": {"bar": "met", "least_change_taken_as_resolved": "12%"}, "Young's modulus": {"bar": "missed, with an error in a change of 21% (23% among films), against a bar of 11% and 64% for predicting no change", "least_change_taken_as_resolved": "26%"}, "refractive index": {"bar": "missed, with an error in a change of 4.1% among films, against a bar of 3.5% and 19% for predicting no change", "least_change_taken_as_resolved": "7%"}, "dielectric constant κ": {"bar": "missed, with an error in a change of 37% (45% among films), against a bar of 15% and 90% for predicting no change", "least_change_taken_as_resolved": "57%"}, "Tauc gap": {"bar": "missed, with an error in a change of 23%, against a bar of 9% and 39% for predicting no change", "least_change_taken_as_resolved": "26%"}, "mean bond length": {"bar": "missed, with an error in a change of 2.7% among films, against a bar of 2% and 22% for predicting no change", "least_change_taken_as_resolved": "4%"}, "mean coordination number": {"bar": "missed, with an error in a change of 13% (15% among films), against a bar of 10% and 69% for predicting no change", "least_change_taken_as_resolved": "17%"}}}, "known_limit": "In the comparison with measurements, five of nine films with much La or Zr had a calculated κ of 1.6 to 1.8 times the measured one, though two of LaLuO₃ had a third too little. So a rise in κ that comes from adding either may not be real.", "atoms_in_the_cell": {"Al": 22, "O": 65, "Zr": 16}, "density_g_per_cm3": 4.212, "mean_coordination": 5.421, "mean_bond_length_angstrom": 1.968, "formation_energy_ev_per_atom": -3.388, "static_dielectric_constant": 15.611, "refractive_index": 1.912, "tauc_gap_ev": 5.337, "electronic_dielectric_constant": 3.56, "hse06_gap_between_levels_at_gamma_ev": 5.003, "failures": ["It gave no elastic constants. They came out unstable, which this method's noise can cause."], "structure_from_the_learned_potential": {"cubic_cell_side_angstrom": 10.698, "positions_angstrom": {"Al": [[5.59, 5.301, 0.872], [3.38, 10.662, 7.142], [6.582, 2.077, 4.206], [2.227, 6.371, 0.905], [4.918, 2.209, 1.66], [6.59, 0.774, 6.391], [7.024, 0.324, 0.883], [9.464, 9.798, 10.658], [0.87, 0.262, 9.467], [7.64, 3.301, 1.656], [0.457, 9.172, 7.705], [2.895, 3.369, 0.204], [8.593, 6.052, 4.215], [7.889, 4.822, 9.663], [7.893, 9.271, 2.952], [10.338, 2.383, 10.66], [10.533, 8.278, 4.644], [9.144, 10.42, 5.714], [0.334, 6.424, 6.493], [6.521, 6.906, 8.556], [4.666, 8.629, 8.216], [7.296, 10.235, 8.602]], "O": [[6.226, 9.197, 3.534], [6.63, 2.034, 0.944], [0.199, 8.143, 2.917], [5.822, 5.874, 9.835], [7.96, 7.357, 3.173], [1.395, 7.282, 5.346], [5.073, 6.919, 7.456], [2.683, 5.605, 7.101], [10.689, 8.559, 0.441], [0.102, 4.979, 7.464], [3.108, 10.23, 2.471], [0.218, 2.985, 3.711], [8.574, 3.42, 6.488], [6.513, 8.656, 8.625], [9.711, 6.753, 5.342], [7.815, 2.992, 3.386], [9.395, 2.855, 1.425], [5.478, 10.261, 0.882], [3.003, 3.756, 9.085], [4.051, 7.781, 9.662], [0.517, 0.433, 3.198], [4.401, 5.71, 4.66], [8.061, 0.321, 2.329], [4.917, 4.213, 7.557], [0.387, 5.938, 0.846], [6.104, 2.556, 5.828], [8.011, 10.363, 7.018], [7.673, 0.836, 4.864], [2.956, 3.194, 4.791], [10.111, 1.213, 5.443], [0.14, 1.832, 9.037], [6.948, 3.494, 8.841], [2.592, 8.056, 1.218], [3.754, 1.756, 7.451], [5.152, 10.546, 5.987], [2.759, 0.214, 5.3], [4.127, 8.207, 4.319], [6.339, 0.959, 8.172], [7.336, 4.711, 0.697], [7.069, 5.625, 4.974], [3.175, 2.801, 2.0], [9.58, 3.986, 9.538], [10.464, 0.546, 0.466], [7.965, 10.667, 10.132], [0.293, 7.429, 7.95], [2.082, 5.364, 2.569], [10.551, 9.342, 6.099], [5.379, 6.613, 2.003], [5.251, 1.409, 3.274], [5.44, 3.94, 2.209], [1.106, 3.296, 0.485], [8.9, 6.477, 10.249], [3.405, 8.785, 6.954], [7.731, 5.792, 8.007], [1.682, 10.448, 7.928], [4.226, 10.219, 8.86], [9.5, 5.396, 2.852], [8.361, 8.892, 1.216], [2.099, 10.499, 10.68], [10.175, 9.846, 8.988], [1.21, 2.637, 6.586], [3.693, 5.1, 0.499], [4.314, 2.254, 10.644], [1.955, 6.228, 9.773], [9.107, 9.469, 4.222]], "Zr": [[3.028, 3.533, 6.852], [10.172, 3.07, 7.532], [3.783, 5.763, 8.964], [10.682, 5.948, 9.413], [0.335, 4.254, 2.209], [3.664, 4.35, 3.274], [9.363, 1.445, 3.429], [6.863, 4.366, 6.675], [3.828, 9.466, 0.148], [5.19, 2.451, 8.83], [1.23, 9.684, 1.801], [1.411, 1.56, 4.78], [9.504, 7.2, 1.499], [4.423, 10.237, 4.012], [3.337, 7.138, 5.837], [5.825, 7.13, 3.756]]}}, "structure_relaxed_by_dft": {"cubic_cell_side_angstrom": 10.684, "positions_angstrom": {"Al": [[5.611, 5.286, 0.869], [3.372, 0.006, 7.122], [6.532, 2.11, 4.187], [2.19, 6.369, 0.911], [4.899, 2.116, 1.654], [6.577, 0.796, 6.38], [7.029, 0.263, 0.895], [9.447, 9.803, 10.617], [0.859, 0.289, 9.46], [7.578, 3.284, 1.63], [0.52, 9.153, 7.703], [2.893, 3.306, 0.228], [8.583, 6.042, 4.213], [7.898, 4.8, 9.654], [7.881, 9.27, 2.986], [10.285, 2.443, 10.582], [10.516, 8.277, 4.658], [9.19, 10.434, 5.759], [0.312, 6.394, 6.482], [6.497, 6.906, 8.553], [4.625, 8.625, 8.197], [7.253, 10.23, 8.571]], "O": [[6.221, 9.158, 3.585], [6.622, 1.974, 0.903], [0.179, 8.156, 2.933], [5.787, 5.92, 9.862], [7.923, 7.346, 3.177], [1.373, 7.25, 5.335], [5.037, 6.916, 7.454], [2.657, 5.523, 7.089], [10.652, 8.57, 0.457], [0.025, 4.95, 7.421], [3.073, 10.227, 2.504], [0.165, 3.034, 3.726], [8.528, 3.299, 6.553], [6.471, 8.652, 8.594], [9.667, 6.77, 5.351], [7.769, 3.023, 3.37], [9.361, 2.874, 1.411], [5.483, 10.175, 0.916], [3.181, 3.721, 9.157], [3.984, 7.785, 9.635], [0.48, 0.482, 3.177], [4.366, 5.594, 4.77], [8.046, 0.337, 2.364], [4.953, 4.256, 7.565], [0.352, 5.947, 0.84], [5.988, 2.599, 5.784], [7.993, 10.338, 6.999], [7.679, 0.928, 4.895], [3.05, 3.178, 4.57], [10.164, 1.261, 5.518], [0.184, 1.87, 8.964], [6.879, 3.502, 8.903], [2.577, 8.054, 1.219], [3.777, 1.798, 7.386], [5.144, 10.527, 5.985], [2.755, 0.236, 5.291], [4.119, 8.143, 4.35], [6.337, 0.996, 8.141], [7.356, 4.744, 0.706], [7.077, 5.621, 5.014], [3.172, 2.81, 2.013], [9.562, 3.963, 9.541], [10.417, 0.602, 0.387], [7.938, 10.63, 10.1], [0.346, 7.404, 7.941], [2.046, 5.396, 2.548], [10.588, 9.342, 6.102], [5.268, 6.393, 2.201], [5.258, 1.339, 3.258], [5.498, 3.836, 2.115], [1.103, 3.294, 0.463], [8.887, 6.488, 10.215], [3.36, 8.788, 6.938], [7.703, 5.779, 8.017], [1.698, 10.472, 7.932], [4.226, 10.235, 8.838], [9.481, 5.412, 2.85], [8.328, 8.912, 1.233], [2.068, 10.483, 10.68], [10.187, 9.821, 8.961], [1.374, 2.767, 6.436], [3.699, 5.078, 0.595], [4.235, 2.073, 10.666], [1.944, 6.137, 9.777], [9.08, 9.478, 4.271]], "Zr": [[3.285, 3.573, 6.545], [10.285, 2.973, 7.368], [3.773, 5.71, 8.961], [10.655, 5.911, 9.384], [0.311, 4.251, 2.181], [3.751, 4.484, 3.094], [9.319, 1.495, 3.478], [6.882, 4.328, 6.715], [3.803, 9.462, 0.14], [5.12, 2.436, 8.873], [1.204, 9.684, 1.82], [1.487, 1.623, 4.663], [9.463, 7.2, 1.49], [4.408, 10.186, 4.027], [3.3, 7.097, 5.877], [5.836, 7.096, 3.877]]}}, "run_times": ["melt and quench on the learned potential PET-MAD-S 1.6 (with VASP's single points, to correct its pressure), 6 runs (100 to 103 atoms): 4,070 to 10,480 s each on 4 vCPUs (AMD EPYC, Intel Xeon).", "r²SCAN+rVV10 relaxation in VASP, 6 runs (100 to 103 atoms): 272 to 569 s each on 16 vCPUs (AMD EPYC).", "r²SCAN response to a field in VASP, 4 runs (103 atoms): 1,199 to 1,817 s each on 16 vCPUs (AMD EPYC).", "r²SCAN+rVV10 force constants in VASP, 4 runs (103 atoms): 474 to 586 s each on 16 vCPUs (AMD EPYC, Intel Xeon).", "r²SCAN+rVV10 elastic constants in VASP, 5 runs (100 to 103 atoms): 753 to 1,162 s each on 16 vCPUs (AMD EPYC, Intel Xeon).", "HSE06 levels in VASP, 4 runs (103 atoms): 171 to 226 s each on 16 vCPUs (AMD EPYC, Intel Xeon).", "r²SCAN optical spectrum in VASP, 4 runs (103 atoms): 536 to 667 s each on 16 vCPUs (AMD EPYC).", "r²SCAN+rVV10 elastic constants in VASP, with no result: 850 s on 16 vCPUs (AMD EPYC)."]}